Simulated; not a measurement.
{"formula": "Na3P", "space_group": "P6_3/mmc", "property": "surface energy and band edges", "of": {"face": "(0 0 0 1)", "termination": "Na, with NaP at 1.49 Å beneath it as cut"}, "method": {"name": "r²SCAN on a slab, with HSE06 for the band edges that are marked so", "program": "dft", "known_error": "In our tests on ten faces, ionisation energies were on average 0.4 eV off in HSE06 and 0.8 in r²SCAN, and up to 1.1 and 1.7 too low (MgO), and seven faces' affinities 0.3 and 0.4 eV off on average, and up to 0.9 and 1.2; the surface energy is untested."}, "notes": ["The cut breaks 9.5 Na–P (2.90 Å) bonds per nm², for the two new faces together.", "The slab is bare and stoichiometric. A learned potential (PET-OMat) chose its cut and starting positions, from which r²SCAN relaxed it, with its middle held. A reconstruction may have been missed."], "structure": {"cell": {"a": 4.928, "c": 8.775}, "sites": [["Na", "2b", 0, 0, 0.25], ["Na", "4f", "1/3", "2/3", 0.5804], ["P", "2c", "1/3", "2/3", 0.25]], "relaxed_in": "r²SCAN", "starting_structure": "a measured one from the Crystallography Open Database", "slab": {"atoms": 24, "thickness_A": 26.3, "surface_cell": {"a": 4.93, "b": 4.93, "gamma": 120.0}}}, "values": {"surface_energy_J_per_m2": 0.37, "ionisation_energy_eV": 2.74, "electron_affinity_eV": 1.76, "ionisation_energy_hse06_eV": 2.93, "electron_affinity_hse06_eV": 1.84, "gap_at_face_eV": 0.98, "tensile_surface_stress_averaged_over_directions_N_per_m": 0.7, "outer_atoms_move_out_from_slab_middle_A": {"Na": -0.07}}, "ground_state": {"method": "r²SCAN", "program": "dft", "energy_above_hull_meV_per_atom": 0, "magnetic_order": "none"}, "notes_on_the_results": {"notes": ["The remaining notes are on the crystal's structure and ground state.", "At its size, the gap in r²SCAN is typically 20 to 40% too narrow, by our tests, and can be under half the real one."]}, "run_times": {"this_property": ["The learned potential PET-OMat, first guess at the structure, which DFT may not use (8 atoms): 11 s on 4 vCPUs (AMD EPYC).", "The learned potential PET-OMat, screening and relaxations of candidate slabs, 3 runs (at most 128 atoms): from 18 s (1 face) to 6.0 min (13 faces) on 16 vCPUs (AMD EPYC), summing to 7.0 min.", "r²SCAN relaxation in a fixed cell, 6 runs (cell with vacuum): from 7 s (16 atoms, 25 k-points, 3 steps) to 27 s (40 atoms, 15 k-points, 5 steps) on 16 vCPUs (AMD EPYC), summing to 85 s.", "r²SCAN single point, 9 runs: from 7 s (8 atoms, 144 k-points) to 41 s (24 atoms, 24 k-points, cell with vacuum) on 4 vCPUs (AMD EPYC), summing to 2.6 min.", "r²SCAN single point, 3 runs (cell with vacuum): from 14 s (24 atoms, 18 k-points) to 23 s (40 atoms, 24 k-points) on 16 vCPUs (AMD EPYC), summing to 58 s.", "r²SCAN single point with band energies, 3 runs (cell with vacuum): from 10 s (24 atoms, 36 k-points, bands at 12 k-points) to 40 s (40 atoms, 24 k-points, bands at 22 k-points) on 16 vCPUs, summing to 86 s.", "r²SCAN single point with band energies, 2 runs (8 atoms, bands at 1 k-point): 7 s (108 k-points) and 7 s (144 k-points) on 4 vCPUs (AMD EPYC).", "HSE06 single point with band energies (8 atoms, 108 k-points, bands at 1 k-point): 15 s on 16 vCPUs (AMD EPYC).", "HSE06 single point, 3 runs (cell with vacuum): from 21 s (16 atoms, 16 k-points) to 51 s (24 atoms, 8 k-points) on 16 vCPUs (AMD EPYC), summing to 1.9 min.", "Together these used 3.7 vCPU-hours.", "These runs were for 3 cuts of its faces together."]}}